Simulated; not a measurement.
{"formula": "Ca3SiO4Cl2", "space_group": "P2_1/c", "property": "Bader charges", "method": {"name": "r²SCAN, with Bader's analysis of the density", "program": "our DFT code", "known_error": "In our tests on over 100 crystals, our DFT code's and VASP's mean charges of an element differed by 0.01 e in the median, and by about 0.3 e at most, in perchlorates, where our DFT code's match a calculation with all the electrons."}, "notes": ["A Bader charge is not an oxidation state: in a salt it's usually smaller, and in an alloy it also counts how the atoms share the space.", "Our own script averages the atoms' charges, and gives any maximum of the density on a bond between two like atoms of a non-metal or metalloid to those atoms.", "The remaining notes are on the crystal's structure and ground state.", "A real form can lie above another if it is made at high pressure or temperature. DFT can also misrank two forms, as r²SCAN puts rutile above anatase, and hcp Co above bcc.", "The gap in r²SCAN is typically 20 to 30% too narrow, by our tests."], "caution": "The crystal's structure or ground state is in some doubt; see the notes after the results.", "structure": {"cell": {"a": 5.892, "b": 10.183, "c": 10.95, "beta": 90}, "sites": [["Ca", "4e", 0.0682, 0.2082, 0.1195], ["Ca", "4e", 0.2521, 0.554, 0.1188], ["Ca", "4e", 0.4317, 0.6141, 0.6242], ["Si", "4e", 0.4316, 0.7396, 0.3707], ["O", "4e", 0.266, 0.7256, 0.9857], ["O", "4e", 0.2653, 0.7151, 0.2547], ["O", "4e", 0.3887, 0.1481, 0.6717], ["O", "4e", 0.4218, 0.1114, 0.0855], ["Cl", "4e", 0.0484, 0.0543, 0.8553], ["Cl", "4e", 0.2252, 0.1043, 0.3994]], "relaxed_in": "r²SCAN", "starting_structure": "a measured one from the Crystallography Open Database"}, "values": {"mean_charges_e": {"Ca": 1.63, "Si": 3.3, "O": -1.63, "Cl": -0.83}, "mean_basin_volumes_Å3": {"Ca": 12.8, "Si": 2.8, "O": 15.9, "Cl": 29.8}}, "ground_state": {"method": "r²SCAN", "program": "our DFT code", "energy_above_hull_meV_per_atom": 9, "magnetic_order": "none"}, "notes_on_the_results": {"notes": ["The remaining notes are on the crystal's structure and ground state.", "The crystal lies 9 meV per atom above another structure of this formula, a measured one (COD 2106044) in space group P2_1/c too but with its atoms arranged differently."]}, "run_times": {"this_property": ["Our DFT code, r²SCAN single point with Bader charges (40 atoms, 60 k-points): 23 s on 16 vCPUs (AMD EPYC)."]}}